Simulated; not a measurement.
{"formula": "Ca2Cu3O5", "space_group": "Cmmm", "property": "surface energy and band edges", "of": {"face": "(1 0 0)", "termination": "Ca2Cu3O5, with Ca2Cu3O5 at 1.93 Å beneath it as cut"}, "method": {"name": "r²SCAN on a slab", "program": "dft", "known_error": "Magnets with a gap are untested, and on ten faces of other crystals ionisation energies were on average 0.8 eV too low in r²SCAN and 0.4 eV off in HSE06, and up to 1.7 and 1.1 too low."}, "notes": ["The slab was started in the crystal's magnetic order, and no other was tried at the face.", "The band edges are the crystal's own, and leave out the face's states in the gap.", "The moments are sizes, for each element's outermost atoms, however deep those lie. Each is within a sphere whose radius is about 0.4 of its atom's shortest bond, so a change in that bond at the face changes the value by that alone.", "The cut breaks 13.1 Ca–O (2.50 Å) and 9.9 Cu–O (1.93 Å) bonds per nm², for the two new faces together.", "The slab's atoms weren't shaken in DFT, so any distortion that orders the orbitals at the face may have been missed. In our tests with a U on six faces whose ions have a choice of orbitals, shaking lowered two surface energies, by 12 and 23%.", "The slab is bare and stoichiometric. A learned potential (PET-OMat) chose its cut and starting positions, from which r²SCAN relaxed it, with its middle held. A reconstruction may have been missed.", "The remaining notes are on the crystal's structure and ground state.", "r²SCAN can choose the wrong magnetic order, or give one to a crystal that really has none."], "caution": "The crystal's structure or ground state is in some doubt; see the notes after the results.", "structure": {"cell": {"a": 3.857, "b": 19.076, "c": 3.192}, "sites": [["Ca", "4i", 0, 0.1005, 0], ["Cu", "2c", 0.5, 0, 0.5], ["Cu", "4j", 0, 0.3004, 0.5], ["O", "2d", 0, 0, 0.5], ["O", "4j", 0, 0.2, 0.5], ["O", "4j", 0, 0.3999, 0.5]], "relaxed_in": "r²SCAN", "starting_structure": "a calculated one, made by putting other elements into a structure from the Materials Project or the Crystallography Open Database and relaxing it with the learned potential PET-OMat", "slab": {"atoms": 180, "thickness_A": 17.4, "surface_cell": {"a": 6.38, "b": 19.34, "gamma": 80.5}}}, "values": {"surface_energy_J_per_m2": 1.28, "ionisation_energy_eV": 4.71, "electron_affinity_eV": 4.05, "gap_at_face_eV": 0.45, "empty_surface_states_below_conduction_bottom_eV": 0.21, "tensile_surface_stress_averaged_over_directions_N_per_m": 2.6, "outer_atoms_move_out_from_slab_middle_A": {"Cu": -0.03, "O": -0.03, "Ca": -0.15}, "moment_within_spheres_of_topmost_atoms_μB": {"Cu": 0.45}, "their_moment_within_spheres_in_the_crystal_μB": {"Cu": 0.5}}, "ground_state": {"method": "r²SCAN", "program": "dft", "energy_above_hull_meV_per_atom": 28, "magnetic_order": "antiferromagnetic"}, "notes_on_the_results": {"notes": ["HSE06 wasn't run on this slab, and so gives no band edges, but it gives the crystal a gap of 2.77 eV.", "The remaining notes are on the crystal's structure and ground state.", "Learned potentials relaxed some other structures of this formula and put them higher, and DFT didn't calculate them, so one may still be lower.", "Without a U, the gap in r²SCAN of a compound with moments on an open d shell can be several times too narrow."]}, "run_times": {"this_property": ["The learned potential PET-OMat, first guess at the structure, which DFT may not use (20 atoms): 6 s on 4 vCPUs (AMD EPYC).", "The learned potential PET-OMat, screening and relaxations of candidate slabs, 6 runs: from 11 s (at most 96 atoms) to 4.2 min (at most 96 atoms, 10 faces) on 16 vCPUs (AMD EPYC), summing to 11 min.", "r²SCAN relaxation in a fixed cell, 7 runs (spin-polarised, cell with vacuum): from 1.8 min (40 atoms, 25 k-points, 5 steps) to 9.2 min (180 atoms, 8 k-points, 5 steps) on 16 vCPUs (AMD EPYC), summing to 34 min.", "r²SCAN single point, 14 runs (spin-polarised): from 19 s (20 atoms, 144 k-points) to 8.6 min (120 atoms, 35 k-points, cell with vacuum) on 16 vCPUs (AMD EPYC), summing to 44 min.", "HSE06 single point with band energies (20 atoms, 32 k-points, bands at 2 k-points, spin-polarised): 63 s on 16 vCPUs (AMD EPYC).", "r²SCAN single point with band energies (20 atoms, 32 k-points, bands at 1 k-point, spin-polarised): 22 s on 4 vCPUs (AMD EPYC).", "r²SCAN single point with band energies, 3 runs (spin-polarised): from 12 s (20 atoms, 75 k-points, bands at 1 k-point) to 9.6 min (180 atoms, 10 k-points, bands at 9 k-points, cell with vacuum) on 16 vCPUs (AMD EPYC), summing to 14 min.", "HSE06 single point, unfinished (80 atoms, 6 k-points, spin-polarised, cell with vacuum): 5.0 h on 32 vCPUs (AMD EPYC).", "HSE06 single point, with its SCF unconverged (40 atoms, 16 k-points, spin-polarised, cell with vacuum): 8.3 min on 16 vCPUs (AMD EPYC).", "HSE06 single point (40 atoms, 16 k-points, spin-polarised, cell with vacuum): 2.1 h on 16 vCPUs (AMD EPYC).", "Together these used 224 vCPU-hours.", "These runs were for 3 cuts of its faces together."]}}